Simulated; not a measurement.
{"formula": "Cs2PdBr3F", "space_group": "Amm2", "property": "refractive index and optical absorption", "method": {"name": "r²SCAN+rVV10 by independent particles, moved to HSE06's gap, without excitons, local fields, phonons or spin–orbit coupling", "program": "dft", "known_error": "In our tests on 54 crystals with direct gaps over 1.2 eV, it missed the refractive index measured below the gap by 3% on average, while Abbe numbers were about a quarter too high, and absorption near the edge was often only half the measured."}, "notes": ["If this gap lies between the filled and the empty d levels of Pd, excitations within that shell can absorb light far below it.", "The onsets share the error of HSE06's gap. We have no test on such crystals, and in our tests on nine compounds of Pd, Pt or Ir without moments, none an oxide, fluoride or chloride, HSE06 missed the measured gap by 0.3 eV on average, either way.", "Coordinates of k are in the reciprocal axes of the conventional cell.", "The remaining notes are on the crystal's structure and ground state.", "In our tests on compounds of Rh, Ir, Pd, Pt or Au with oxygen or a halogen, the gap in r²SCAN+rVV10 was typically 30 to 50% narrower than HSE06's, which may itself be too wide."], "values": {"refractive_index_at_long_wavelengths": 1.78, "electronic_permittivity": 3.16, "refractive_index_at_589_nm": 1.83, "refractive_index_at_589_nm_by_polarisation": {"along a": 1.67, "along b": 1.96, "along c": 1.84}, "birefringence_at_long_wavelengths": 0.24, "birefringence_at_589_nm": 0.296, "abbe_number": 19, "onset_of_direct_absorption_at_1_per_μm_eV": 3.46, "onset_above_band_gap_eV": 0.65, "onset_of_direct_absorption_at_10_per_μm_eV": 3.97, "direct_absorption_at_589_nm_per_μm": 0, "efficiency_of_an_ideal_solar_cell_0.5_μm_thick_by_direct_absorption_percent": 1.6}, "structure": {"cell": {"a": 4.457, "b": 9.48, "c": 11.312}, "sites": [["Cs", "4d", 0, 0.2067, 0], ["Pd", "2b", 0.5, 0, 0.2479], ["Br", "2b", 0.5, 0, 0.4604], ["Br", "4e", 0.5, 0.2593, 0.2454], ["F", "2b", 0.5, 0, 0.0679]], "relaxed_in": "r²SCAN+rVV10", "starting_structure": "a calculated one, made by putting other elements into a structure from the Materials Project or the Crystallography Open Database and relaxing it with the learned potential PET-OMat"}, "ground_state": {"method": "r²SCAN+rVV10", "program": "dft", "energy_above_hull_meV_per_atom": 23, "magnetic_order": "none"}, "notes_on_the_results": {"notes": ["Every transition is moved up by 1.21 eV, which makes the least direct gap 2.81 eV, as in HSE06. That is also its band gap.", "The transition across r²SCAN+rVV10's least direct gap, at the zone-boundary point k = (0, 0, 1), is forbidden or nearly so: its Kane energy 2|p|²/m is under 0.01 eV. The first transition at that point whose mean Kane energy is 1 eV or more lies 1.69 eV higher.", "Direct absorption that is under 1 per μm, but can still matter in a thick piece, begins at the least direct gap of 2.81 eV.", "Some polarisation reaches 1 per μm at 3.32 eV, and at 5.75 eV all of them do, a spread of 2.43 eV. By axis, it is first reached at 5.75 eV along a, 3.42 eV along b and 3.32 eV along c. In between, the strongest absorption falls back to 1.2 per μm, at 4.24 eV.", "Up to 10 eV, the mean ε₂, smoothed by 0.1 eV, has peaks of 1.5 at 4.0 eV, 2.4 at 4.7 eV, 3.2 at 5.9 eV and 3.1 at 9.6 eV.", "Sunlight (AM1.5G) offers 3.0 mA/cm² above the band gap of 2.81 eV, of which a film 500 nm thick on a mirror, with no reflection at its front, absorbs 0.7. With only the radiative loss of a perfect absorber with that gap, a film's efficiency would be 1.6%.", "Spin–orbit coupling, which is left out, narrows the band gap by 0.09 eV, and may move the onsets by as much. The Abbe number would be lower, with the edge so near to blue light."]}, "run_times": {"this_property": ["HSE06 single point with band energies (7 atoms, 45 k-points, bands at 8 k-points): 25 s on 16 vCPUs (Intel Xeon).", "r²SCAN+rVV10 single point with independent-particle optics (7 atoms, 72 k-points, 36-point k-mesh for the optics, 79 bands, k·p interpolation between the k-points): 35 s on 4 vCPUs (Intel Xeon).", "r²SCAN+rVV10 single point with independent-particle optics (7 atoms, 72 k-points, 1 k-point for the optics, 20 empty bands): 28 s on 4 vCPUs (Intel Xeon).", "Together these used 11 vCPU-minutes."]}}